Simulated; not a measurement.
{"formula": "SrNiPt", "space_group": "P-6m2", "property": "relaxed structure and formation energy", "method": {"name": "r²SCAN", "program": "our DFT code", "known_error": "On alloys and other crystals with few anions or none in our tests, it missed measured formation enthalpies by 0.05 eV per atom and volumes by 1.5% on average. Its competing phases and elements may have used any of our builds. Put on one zero, their energies agreed within 0.13 meV per atom in nine of ten, but about one magnetic run in fifty ended in another state."}, "notes": ["A learned potential took the relaxation's first steps, and DFT finished it. No distortion of lower symmetry was looked for, except any that an order of spins or orbitals brings, so the crystal may be unstable against one.", "The hull is built from a list of measured and predicted phases of these elements, in the same method. Most of those were relaxed by a learned potential and then loosely by DFT, which in a few left the potential's cell as it was.", "In our tests the cohesive energies of 22 transition metals missed by 0.4 eV per atom on average, and a compound carries its elements' errors in proportion.", "The states at the Fermi level are averaged over about 0.1 eV.", "The formation energy is relative to fcc Sr (ferromagnetic in r²SCAN, unlike the real metal; the moments lower that metal by about 8 meV per Sr atom), ferromagnetic fcc Ni and fcc Pt.", "Our list of phases has no other structure of this formula, so none was compared."], "structure": {"cell": {"a": 4.143, "c": 4.362}, "sites": [["Sr", "1a", 0, 0, 0], ["Ni", "1d", "1/3", "2/3", 0.5], ["Pt", "1f", "2/3", "1/3", 0.5]], "relaxed_in": "r²SCAN", "before_relaxation": {"source": "a calculated one from the Alexandria database", "space_group": "P-6m2", "cell": {"a": 4.194, "c": 4.372}, "sites": [["Sr", "1a", 0, 0, 0], ["Ni", "1d", "1/3", "2/3", 0.5], ["Pt", "1f", "2/3", "1/3", 0.5]]}}, "values": {"formation_energy_eV_per_atom": -0.503, "energy_above_hull_meV_per_atom": 99, "cohesive_energy_eV_per_atom": 4.55, "band_gap_eV": 0.0, "states_at_fermi_level_per_eV_per_atom": 0.41, "unenhanced_sommerfeld_coefficient_mJ_per_K2_per_mol_of_atoms": 0.96, "density_g_per_cm3": 8.74, "volume_Å3_per_atom": 21.62, "magnetic_order": "none", "formation_energy_with_spin_orbit_eV_per_atom": -0.479, "band_gap_with_spin_orbit_eV": 0.0, "states_at_fermi_level_with_spin_orbit_per_eV_per_atom": null, "dimensions_of_bonding": 3, "is_polar": false, "nearest_neighbours_Å": {"Ni–Pt": 2.39, "Sr–Ni": 3.24}, "neighbours": {"Sr": "6 Ni at 3.24 Å and 6 Pt at 3.24 Å", "Ni": "3 Pt at 2.39 Å and 6 Sr at 3.24 Å", "Pt": "3 Ni at 2.39 Å and 6 Sr at 3.24 Å"}, "lowest_mixture_of_other_formulas": [{"formula": "SrPt", "space_group": "P6_3/mmc", "share_of_atoms": 0.667, "formation_energy_eV_per_atom": -0.902, "structure_is_by_analogy": true}, {"formula": "Ni", "share_of_atoms": 0.333}], "energy_above_that_mixture_meV_per_atom": 99}, "notes_on_the_results": {"notes": ["The values with spin–orbit coupling rest on a further run, with no atom moved. All the others leave it out. In our tests on six compounds, our DFT code and VASP differed by 0.01 eV per atom on average in the coupling's effect on the formation energy. The states vary steeply with energy near the Fermi level, so their average can be far from the density at that level itself.", "No lower state came from starting with parallel or opposed spins."]}, "run_times": {"relaxation_and_ground_state": ["The learned potential PET-OMat, first guess at the structure, which DFT may not use (3 atoms): 15 s on 4 vCPUs (Intel Xeon).", "Our DFT code, r²SCAN single point, 9 runs: from 11 s (3 atoms, 6×6×6 k-mesh, spin-polarised) to 58 s (6 atoms, 450 k-points, spin-polarised, light settings) on 4 vCPUs (Intel Xeon), summing to 3.8 min.", "Our DFT code, r²SCAN relaxation (3 atoms, 9×9×9 k-mesh, 5 steps): 19 s on 4 vCPUs (Intel Xeon).", "Our DFT code, r²SCAN relaxation (3 atoms, 3,840 k-points, 5 steps): 5 s on 16 vCPUs (AMD EPYC).", "Our DFT code, r²SCAN single point with band energies (3 atoms, 900 k-points, bands at 258 k-points): 21 s on 4 vCPUs (Intel Xeon).", "Our DFT code, r²SCAN single point with density of states (3 atoms, 2,548 k-points): 34 s on 4 vCPUs (Intel Xeon).", "Our DFT code, r²SCAN+SOC single point with density of states (3 atoms, 2,548 k-points): 17 s on 16 vCPUs (Intel Xeon).", "Together these used 27 vCPU-minutes."]}}